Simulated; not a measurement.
{"material": "amorphous Nb₃₉Hf₃₃Zr₂₈ oxide", "nominal_atomic_percent": {"Hf": 10.33, "Nb": 12.21, "O": 68.7, "Zr": 8.76}, "how_its_cells_were_made": "The learned potential PET-MAD-S 1.6 cooled 6 melts of about 98 atoms (starting temperature 4000 to 4400 K) at 88 to 97 K/ps, with its pressure corrected to DFT's, to 45% of their starting temperature, and then to 300 K in a few ps. VASP, in r²SCAN+rVV10 without spin, then relaxed each glass's atoms and volume at 0 K. Springs kept the hot anions from pairing. So fast a quench leaves more disorder than a real glass has, and the composition may really crystallise or unmix.", "cell": "Number 4 of 6. One cell's values scatter about the glass's.", "atoms_in_the_cell": {"Hf": 10, "Nb": 12, "O": 68, "Zr": 9}, "structure": {"method": "A learned potential's quench, last relaxed in r²SCAN+rVV10 by our DFT code.", "cubic_cell_side_angstrom": 11.149, "positions_angstrom": {"Hf": [[6.38, 3.77, 6.51], [6.68, 1.19, 9.47], [3.44, 8.62, 5.28], [4.0, 2.23, 3.57], [7.89, 10.28, 0.51], [5.37, 7.25, 2.78], [9.97, 9.2, 2.62], [8.77, 1.0, 4.81], [9.55, 3.84, 5.84], [2.54, 2.82, 8.67]], "Nb": [[7.8, 10.11, 7.49], [4.01, 7.45, 8.81], [7.16, 7.32, 10.61], [10.46, 1.39, 7.87], [1.93, 2.5, 0.53], [8.13, 5.79, 2.75], [2.93, 5.42, 2.77], [1.19, 6.02, 7.25], [2.17, 0.39, 6.41], [5.29, 4.46, 9.95], [10.9, 6.46, 4.31], [2.35, 8.82, 1.93]], "O": [[7.79, 1.09, 0.06], [8.1, 4.19, 1.82], [9.61, 7.12, 2.73], [1.42, 7.14, 5.78], [10.32, 2.17, 5.14], [9.4, 5.08, 4.11], [5.98, 10.92, 1.5], [6.45, 3.03, 10.53], [0.16, 11.12, 6.67], [10.49, 0.87, 9.59], [2.01, 1.31, 10.18], [9.84, 10.35, 4.38], [3.14, 4.02, 3.92], [4.98, 0.58, 4.18], [8.88, 0.55, 6.98], [10.64, 6.62, 7.99], [6.6, 5.55, 10.84], [6.1, 10.93, 7.87], [2.15, 4.4, 1.24], [9.8, 10.66, 1.08], [7.1, 7.04, 1.57], [2.24, 4.49, 7.51], [1.16, 1.89, 7.54], [7.81, 2.78, 5.4], [3.86, 5.93, 10.17], [9.68, 7.53, 5.56], [8.43, 6.96, 9.19], [5.04, 0.59, 10.2], [1.36, 3.87, 10.07], [9.78, 3.12, 7.74], [5.01, 2.8, 5.47], [5.4, 4.64, 8.13], [4.58, 5.63, 1.92], [6.46, 2.23, 7.69], [8.85, 8.4, 11.14], [5.36, 8.82, 4.17], [0.0, 6.54, 10.83], [3.58, 1.43, 7.47], [3.86, 3.25, 10.19], [7.95, 10.52, 9.38], [0.53, 9.26, 1.48], [7.93, 9.47, 2.5], [6.33, 9.02, 10.93], [3.56, 6.96, 3.88], [6.72, 6.04, 3.91], [3.79, 9.06, 9.61], [1.0, 5.69, 3.3], [2.22, 6.99, 1.35], [7.82, 1.13, 3.04], [7.97, 5.15, 6.62], [1.77, 9.56, 6.06], [9.58, 9.07, 7.61], [0.35, 9.48, 9.83], [2.57, 10.3, 0.67], [5.85, 7.31, 9.11], [3.92, 7.53, 6.94], [2.38, 1.23, 4.87], [5.52, 2.81, 2.44], [0.24, 8.36, 3.94], [3.08, 1.82, 1.83], [11.12, 5.13, 5.91], [4.35, 8.59, 1.56], [7.17, 8.44, 6.88], [1.96, 6.87, 8.85], [0.44, 1.68, 1.1], [2.66, 9.51, 3.57], [3.93, 10.45, 6.18], [7.12, 10.92, 5.45]], "Zr": [[10.91, 9.27, 5.83], [5.28, 0.83, 6.29], [1.78, 5.74, 10.8], [8.56, 7.02, 7.14], [6.37, 10.46, 3.46], [7.14, 2.42, 1.51], [0.46, 10.93, 11.15], [10.34, 7.9, 9.71], [4.55, 10.17, 0.09]]}}, "density": {"method": "The volume that VASP's r²SCAN+rVV10 gave after the learned potential's quench.", "known_error": "It was 4% from the measured density (root mean square) in 45 oxide glasses and dense films.", "g_per_cm3": 5.76}, "thermal_conductivity": {"method": "Calculated by the harmonic theory of Allen and Feldman, in r²SCAN+rVV10 without spin, by our plane-wave PAW DFT code. That relaxed the cell's atoms again at its volume, to 0.003 eV/Å, and found its force constants by perturbation theory, at 500 eV and Γ. They were interpolated to 4×4×4 wavevectors, with the long-ranged forces of the Born charges. A mode's diffusivity sums its couplings to the others by the heat flux, and we gave that sum's delta function a Gaussian's standard deviation of 1.1 meV, which is four spacings of the lower half of the modes. The modes have Bose–Einstein statistics, and the structure is frozen at every temperature. Anharmonicity, the long free paths of sound waves, any electrons' heat and a film's interfaces are left out.", "known_error": "It usually reads low, and it failed its check on films. For about 55 bulk oxide glasses at room temperature, it gave a median 0.8 of the measured value, and 0.65 to 1.1 for eight in ten. About a quarter of those were measured as diffusivities, which we multiplied by our own heat capacities. For 19 oxide and nitride films the median was 0.8 too, but that range was 0.5 to 1.6, and it predicted the changes between one laboratory's films no better than assuming none. In–Zn and In–Ga–Zn oxides read 0.45 to 0.75, and no oxide of Hf or Zr could be checked. Other temperatures are nearly unchecked, and the cold values can be much lower still, as Si₃N₄'s was at 100 K.", "at_300_k_w_per_m_k": 0.751, "along_x_y_and_z_at_300_k_w_per_m_k": [0.75, 0.801, 0.702], "by_temperature_w_per_m_k": {"100 K": 0.373, "150 K": 0.513, "200 K": 0.617, "250 K": 0.694, "300 K": 0.751, "400 K": 0.825, "500 K": 0.867, "600 K": 0.893}}, "dielectric_response": {"method": "Perturbation theory in r²SCAN+rVV10 by our DFT code, on a shifted 2×2×2 mesh, with the ions' part from the harmonic modes at Γ. One soft mode can dominate that part in a cell.", "known_error": "These weren't themselves checked against measurements. In 356 oxide cells both constants were a median 2% above those of a method in VASP, whose static constant erred by about 25% against measured oxides. That one was 1.6 to 1.8 times too high for five of nine films with much La or Zr, and only 0.4 to 0.6 of the four highest measured constants, those of Nb₂O₅, SrTa₂O₆, LaLuO₃ and a bismuth borate.", "electronic_dielectric_constant": 4.24, "static_dielectric_constant": 19.0, "mean_born_charges_e": {"Hf": 5.21, "Nb": 5.59, "O": -2.45, "Zr": 5.24}}, "run_times": ["r²SCAN+rVV10 relaxation, perturbation theory with a field and Allen–Feldman sums in our DFT code (99 atoms): 684 s on 16 vCPUs (AMD EPYC)."]}